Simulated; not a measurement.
{"formula": "NiAl", "space_group": "Pm-3m", "property": "lattice thermal conductivity", "of": {"temperature_K": 600}, "method": {"name": "the phonons' Boltzmann equation with three-phonon, four-phonon and isotope scattering but none by electrons, and wave-like tunnelling between branches, on forces from r²SCAN", "program": "The DFT code, phono3py 4.13 and FourPhonon 1.3, with our own scripts for the force constants", "known_error": "In our test on six metals, against the lattice's part in published calculations that have the electrons' scattering, three came within 15% and three were about 2 to 4 times too high, and four carbides and nitrides that we checked for their high values were 4 to 9 times too high."}, "notes": ["The conductivity is a mean over directions, for the perfect lattice as it is at 0 K, whether or not that survives to this temperature.", "The force constants were fitted to the forces in 72 randomly displaced supercells, without the long-range forces of Born charges, which need a gap.", "In r²SCAN the crystal has no gap, or one of under 0.1 eV. Heat that electrons carry, which is most of a good metal's, is left out, and so is their scattering of phonons. In our test, InAs, InSb and black phosphorus, whose calculated gaps are under 0.1 eV, came within 13% of their measured conductivities. Cu, TiC and θ-TaN came within 15% of the lattice's part in published calculations that have that scattering, but W was 4 times as high. Al was about 2 to 3.5 times as high as published even without it.", "The strongest bonds set the cubic forces' share, which says little of a loosely held atom.", "The carriers' medians are weighted by the heat that each mode carries, and that of the free path needn't be the product of the other two. These medians follow whichever modes still carry the heat, so more scattering can raise them.", "Branches are counted from the lowest at each wavevector.", "The phonons' mesh has 9,261 wavevectors, and a listed mode's share of the heat is that of all its equivalent wavevectors together. The modes nearest Γ also stand for the longer waves that the mesh misses, so their shares, and those of the lowest frequencies, depend on the mesh. The four-phonon rates are sampled at random, so the lifetime and share of a mode that is scattered mostly that way can be far off.", "Tunnelling between branches is in the conductivity, and is left out of the shares of the heat and of the medians. Tunnelling isn't calculated again for any figure in grains, with one isotope or without four-phonon scattering.", "The grains' walls are taken to scatter every phonon.", "The heat capacity and the diffusivity too are the vibrations' alone.", "The supercells' electrons are smeared by 0.2 eV, which weakens any anomaly that comes from the Fermi surface.", "Wavevectors q are in the reciprocal axes of the conventional cell."], "caution": "The crystal's structure or ground state is in some doubt; see the notes after the results.", "values": {"conductivity_W_per_m_K": 8.3, "isotopically_pure_conductivity_W_per_m_K": 8.4, "conductivity_in_100_nm_grains_W_per_m_K": 6.3, "lattice_thermal_diffusivity_mm2_per_s": 2.4, "isochoric_heat_capacity_MJ_per_m3_K": 3.42, "heat_carriers": {"median_free_path_nm": 18, "median_speed_km_per_s": 3.7, "median_lifetime_ps": 4.6, "percent_of_heat_capacity_that_carries_half_the_heat": 1.9}, "frequency_below_which_heat_is_carried_cm-1": {"50%": 105, "90%": 174}, "percent_of_heat_by_frequency_cm-1": {"0 to 50": 16, "50 to 100": 30, "100 to 150": 37, "150 to 200": 10, "200 to 250": 0, "250 to 300": 2, "300 to 350": 4, "over 350": 1}, "percent_of_heat_by_branch": {"1": 35, "2": 23, "3": 35, "4": 3, "5": 3, "6": 2}, "modes_that_carry_the_most_heat": [{"branch": 3, "at": "q = (1/21, 0, 0)", "equivalent_wavevectors": 6, "frequency_cm-1": 37, "speed_km_per_s": 6.5, "lifetime_ps": 75, "percent_of_heat": 8.3}, {"branch": 3, "at": "q = (1/21, 1/21, 0)", "equivalent_wavevectors": 12, "frequency_cm-1": 58, "speed_km_per_s": 7.1, "lifetime_ps": 13, "percent_of_heat": 3.0}, {"branch": 3, "at": "q = (2/21, 0, 0)", "equivalent_wavevectors": 6, "frequency_cm-1": 72, "speed_km_per_s": 5.8, "lifetime_ps": 39, "percent_of_heat": 2.4}, {"branch": 3, "at": "q = (2/21, 1/21, 0)", "equivalent_wavevectors": 24, "frequency_cm-1": 86, "speed_km_per_s": 6.5, "lifetime_ps": 8.1, "percent_of_heat": 2.4}, {"branch": 3, "at": "q = (2/21, 1/21, 1/21)", "equivalent_wavevectors": 24, "frequency_cm-1": 97, "speed_km_per_s": 6.6, "lifetime_ps": 7.7, "percent_of_heat": 2.3}, {"branch": 3, "at": "q = (1/7, 1/21, 0)", "equivalent_wavevectors": 24, "frequency_cm-1": 113, "speed_km_per_s": 5.5, "lifetime_ps": 10, "percent_of_heat": 2.0}, {"branch": 3, "at": "q = (2/21, 2/21, 1/21)", "equivalent_wavevectors": 24, "frequency_cm-1": 118, "speed_km_per_s": 6.1, "lifetime_ps": 6.8, "percent_of_heat": 1.7}, {"branch": 1, "at": "q = (2/21, 1/21, 0)", "equivalent_wavevectors": 24, "frequency_cm-1": 45, "speed_km_per_s": 4.1, "lifetime_ps": 13, "percent_of_heat": 1.6}], "heat_capacity_weighted_anharmonic_linewidth_percent_of_frequency": 3.3, "cubic_forces_at_classical_thermal_displacements_percent_of_harmonic": 24, "four_phonon_percent_of_heat_carrying_phonons_scattering": 19, "tunnelling_percent_of_conductivity": 2}, "structure": {"cell": {"a": 2.863}, "sites": [["Ni", "1a", 0, 0, 0], ["Al", "1b", 0.5, 0.5, 0.5]], "relaxed_in": "r²SCAN", "starting_structure": "a measured one from the Crystallography Open Database"}, "ground_state": {"method": "r²SCAN", "program": "dft", "energy_above_hull_meV_per_atom": 0, "magnetic_order": "none"}, "notes_on_the_results": {"notes": ["The conductivity would be 26% higher without four-phonon scattering, and 1% lower in the relaxation-time approximation.", "Our own correction for the longest sound waves, which phono3py's mesh samples poorly, gives 7% of the conductivity.", "A separate calculation of its harmonic spectrum, by frozen waves, found no imaginary mode at its own wavevectors.", "The remaining notes are on the crystal's structure and ground state.", "Learned potentials relaxed some other structures of this formula and put them higher, and DFT didn't calculate them, so one may still be lower."]}, "run_times": {"this_property": ["Drawing of randomly displaced supercells: 1 s on 4 vCPUs (Intel Xeon).", "r²SCAN single point, 62 runs: from 13 s (24 atoms, 60 k-points) to 77 s (30 atoms, 120 k-points) on 16 vCPUs, summing to 29 min.", "r²SCAN single point, 14 runs: from 27 s (18 atoms, 81 k-points) to 72 s (20 atoms, 4×4×4 k-mesh) on 4 vCPUs, summing to 11 min.", "phono3py and FourPhonon, phonon Boltzmann transport with three-phonon scattering and randomly sampled four-phonon processes, after a fit of force constants to given forces (2 atoms, 9,261 three-phonon q-points): 2.7 min on 16 vCPUs (AMD EPYC).", "Together these used 9.2 vCPU-hours."]}}